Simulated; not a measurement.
{"formula": "Zr4Ga5Al", "space_group": "P4/m", "property": "Bader charges", "method": {"name": "r²SCAN, with Bader's analysis of the density", "program": "our DFT code", "known_error": "In our tests on over 100 crystals, our DFT code's and VASP's mean charges of an element differed by 0.01 e in the median, and by about 0.3 e at most, in perchlorates, where our DFT code's match a calculation with all the electrons."}, "notes": ["Sites are numbered by element in the order of the structure's list, and are given only where an element's atoms differ by 0.05 e or more.", "A Bader charge is not an oxidation state: in a salt it's usually smaller, and in an alloy it also counts how the atoms share the space.", "Our own script averages the atoms' charges, and gives any maximum of the density on a bond between two like atoms of a non-metal or metalloid to those atoms.", "Electrons between the atoms, as in an electride, count as an atom's unless the density has a maximum there."], "structure": {"cell": {"a": 6.64, "c": 4.174}, "sites": [["Zr", "4j", 0.1937, 0.3645, 0], ["Ga", "1a", 0, 0, 0], ["Ga", "4k", 0.1062, 0.6749, 0.5], ["Al", "1d", 0.5, 0.5, 0.5]], "relaxed_in": "r²SCAN", "starting_structure": "a calculated one from the Open Quantum Materials Database"}, "values": {"mean_charges_e": {"Zr": 1.12, "Ga": -0.84, "Al": -0.26}, "charges_of_unlike_sites_e": {"Ga1": -0.51, "Ga2": -0.93}, "mean_basin_volumes_Å3": {"Zr": 16.0, "Ga": 20.3, "Al": 18.4}}, "ground_state": {"method": "r²SCAN", "program": "our DFT code", "energy_above_hull_meV_per_atom": 91, "magnetic_order": "none"}, "run_times": {"this_property": ["Our DFT code, r²SCAN single point with Bader charges (10 atoms, 504 k-points): 22 s on 4 vCPUs (AMD EPYC)."]}}